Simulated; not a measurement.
{"formula": "Zr2Ni3Si", "space_group": "R-3m", "property": "plasma frequency and Fermi velocity", "method": {"name": "r²SCAN", "program": "The DFT code and BoltzTraP2 26.3.1", "known_error": "In our tests on 28 metals, its plasma frequencies missed the measured ones by 13% in the median and were mostly too high, most of all in the magnets Fe and FeSn, at 1.7 and 2.6 times the measured."}, "notes": ["BoltzTraP2 interpolated the bands from 264 irreducible k-points. The sums over the Fermi surface are at 300 K, without spin–orbit coupling. The plasma frequency is Drude's, unscreened. All electrons are taken to have one mean free path λ, which isn't calculated. Correlations that make electrons heavier are left out."], "caution": "The crystal's structure or ground state is in some doubt; see the notes after the results.", "values": {"plasma_frequency_eV": 3.13, "rms_fermi_velocity_1e5_m_per_s": 2.49, "resistivity_times_mean_free_path_1e-16_ohm_m2": 13.9, "lowest_plasma_frequency_eV": 2.72, "highest_plasma_frequency_eV": 3.32, "resistivity_times_mean_free_path_along_best_axis_1e-16_ohm_m2": 12.4, "resistivity_times_mean_free_path_along_worst_axis_1e-16_ohm_m2": 18.2}, "structure": {"cell": {"a": 4.956, "c": 11.772}, "sites": [["Zr", "6c", 0, 0, 0.3767], ["Ni", "9d", 0.5, 0, 0.5], ["Si", "3a", 0, 0, 0]], "relaxed_in": "r²SCAN", "starting_structure": "a calculated one from the Alexandria database"}, "ground_state": {"method": "r²SCAN", "program": "dft", "energy_above_hull_meV_per_atom": 78, "magnetic_order": "none"}, "notes_on_the_results": {"notes": ["The plasma frequency is 3.32 eV in the ab plane and 2.72 along c, with a root mean square of 3.13. On their own k-mesh, these sums have 0.84 states per eV and atom at the Fermi level.", "The resistivity times λ is 12.4 × 10⁻¹⁶ Ω m² in the ab plane and 18.2 along c, with a harmonic mean of 13.9.", "The remaining notes are on the crystal's structure and ground state.", "Another structure of this formula, one from the Materials Project in space group P6_3/mmc, lies 26 meV per atom below the crystal."]}, "run_times": {"this_property": ["r²SCAN single point with band energies, 3 runs (6 atoms, 8×8×8 k-mesh): from 16 s (bands at 111 k-points) to 20 s (bands at 264 k-points) on 4 vCPUs (Intel Xeon), summing to 55 s.", "BoltzTraP2, band interpolation and Boltzmann transport, 2 runs (6 atoms): 4 s (5 bands, 111 irreducible k-points) and 4 s (6 bands, 264 irreducible k-points) on 4 vCPUs (AMD EPYC).", "Together these used 4.2 vCPU-minutes."]}}